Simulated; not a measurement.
{"formula": "C6H16Cl2N2O3", "space_group": "P2_1", "property": "refractive index and optical absorption", "method": {"name": "r²SCAN+rVV10 by independent particles, moved to HSE06's gap, without excitons, local fields, phonons or spin–orbit coupling", "program": "dft", "known_error": "In our tests on three crystals of molecules or rare-gas atoms the refractive index was 6 to 9% too high, partly because their relaxed cells are denser than the measured ones."}, "notes": ["The onsets rest on HSE06's gap, which is too narrow in such crystals, and leave out excitons, which lower a real edge and so take back much of that error, or reverse it. In our two tests, that gap lay 0.3 and 0.4 eV above the measured edge of absorption.", "The remaining notes are on the crystal's structure and ground state.", "In a crystal of molecules, the gap in r²SCAN+rVV10 was typically 35 to 45% narrower than by G₀W₀ in our tests."], "structure": {"cell": {"a": 8.579, "b": 7.054, "c": 9.656, "beta": 106.61}, "sites": [["C", "2a", 0.0141, 0, 0.3476], ["C", "2a", 0.0542, 0.5817, 0.804], ["C", "2a", 0.1574, 0.7075, 0.2993], ["C", "2a", 0.177, 0.8996, 0.3722], ["C", "2a", 0.2201, 0.676, 0.8236], ["C", "2a", 0.2597, 0.8148, 0.9481], ["H", "2a", 0.03, 0.1886, 0.1777], ["H", "2a", 0.0329, 0.1172, 0.4248], ["H", "2a", 0.0675, 0.474, 0.8884], ["H", "2a", 0.072, 0.4024, 0.6253], ["H", "2a", 0.0713, 0.6196, 0.335], ["H", "2a", 0.1137, 0.7221, 0.1822], ["H", "2a", 0.2075, 0.0643, 0.9946], ["H", "2a", 0.2194, 0.7525, 0.7249], ["H", "2a", 0.2592, 0.987, 0.3296], ["H", "2a", 0.2875, 0.9904, 0.5635], ["H", "2a", 0.3171, 0.5035, 0.2596], ["H", "2a", 0.3362, 0.5355, 0.4332], ["H", "2a", 0.3413, 0.4451, 0.7623], ["H", "2a", 0.3559, 0.4521, 0.9408], ["H", "2a", 0.4133, 0.6959, 0.3444], ["H", "2a", 0.4644, 0.601, 0.8691], ["O", "2a", 0.1653, 0.9666, 0.9178], ["O", "2a", 0.2499, 0.8664, 0.5224], ["O", "2a", 0.3647, 0.7884, 0.0612], ["N", "2a", 0.3155, 0.6059, 0.3358], ["N", "2a", 0.353, 0.5342, 0.851], ["Cl", "2a", 0.3211, 0.2792, 0.1154], ["Cl", "2a", 0.3418, 0.2958, 0.5779]], "relaxed_in": "r²SCAN+rVV10", "starting_structure": "a measured one from the Crystallography Open Database"}, "values": {"refractive_index_at_long_wavelengths": 1.56, "electronic_permittivity": 2.44, "refractive_index_at_589_nm": 1.57, "refractive_index_at_589_nm_by_polarisation": {"at 30° from a": 1.55, "along b": 1.58, "at 47° from c": 1.6}, "birefringence_at_long_wavelengths": 0.05, "birefringence_at_589_nm": 0.052, "abbe_number": 62, "onset_of_direct_absorption_at_1_per_μm_eV": 6.5, "onset_above_band_gap_eV": 0.08, "onset_of_direct_absorption_at_10_per_μm_eV": 7.96, "direct_absorption_at_589_nm_per_μm": 0, "efficiency_of_an_ideal_solar_cell_0.5_μm_thick_by_direct_absorption_percent": 0.0}, "ground_state": {"method": "r²SCAN+rVV10", "program": "dft", "energy_above_hull_meV_per_atom": 122, "magnetic_order": "none"}, "notes_on_the_results": {"notes": ["Every transition is moved up by 1.25 eV, which makes the least direct gap 6.41 eV, as in HSE06. That is also its band gap.", "The transition across r²SCAN+rVV10's least direct gap, at Γ, is weak: its Kane energy 2|p|²/m is 0.03 eV, as a mean over polarisations. The first transition at that point whose mean Kane energy is 1 eV or more lies 1.39 eV higher.", "The polarisations' onsets lie close together: their spread, from where one reaches 1 per μm to where all do, is 0.08 eV.", "Up to 13 eV, the mean ε₂, smoothed by 0.1 eV, has peaks of 2.8 at 8.4 eV and 3.2 at 12.3 eV."]}, "run_times": {"this_property": ["HSE06 single point with band energies (58 atoms, 12 k-points, bands at 6 k-points): 25 s on 16 vCPUs (AMD EPYC).", "r²SCAN+rVV10 single point with independent-particle optics (58 atoms, 36 k-points, 18-point k-mesh for the optics, 220 bands, k·p interpolation between the k-points): 46 s on 16 vCPUs (AMD EPYC).", "r²SCAN+rVV10 single point with independent-particle optics (58 atoms, 36 k-points, 1 k-point for the optics, 93 empty bands): 38 s on 16 vCPUs (AMD EPYC).", "Together these used 29 vCPU-minutes."]}}